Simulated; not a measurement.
{"formula": "CaAlSiH", "space_group": "P3m1", "property": "lattice thermal conductivity", "of": {"temperature_K": 600}, "method": {"name": "the phonons' Boltzmann equation with three-phonon, four-phonon and isotope scattering, and wave-like tunnelling between branches, on forces from r²SCAN", "program": "The DFT code, and phono3py 4.13, with our own scripts for the force constants, the four-phonon rates and the isotopes' scattering", "known_error": "In our test of r²SCAN near 300 K on 7 crystals with such strongly damped phonons, it was typically a factor of 1.4 from the measured value, and mostly too low. None of those was a metal or a magnet, or held hydrogen. Our first tests had four-phonon rates from the quartic constants alone. With this record's method, on r²SCAN's or r²SCAN+rVV10's forces from the DFT code, 68 crystals' conductivities near 300 K lay a median of 12% above their measured values, and missed them by a factor of 1.3 on average. Most of those have no molecular ion."}, "notes": ["The crystal is taken as perfectly ordered, and any mixing of its elements on one kind of site, as in a solid solution, would usually lower the conductivity, and greatly if their masses differ widely.", "The conductivity is a mean over directions, for the perfect lattice as it is at 0 K, whether or not that survives to this temperature.", "The force constants were fitted to the forces in 150 randomly displaced supercells, with Born charges found by perturbation theory with r²SCAN.", "The strongest bonds set the cubic forces' share, which says little of a loosely held atom.", "The carriers' medians are weighted by the heat that each mode carries, and that of the free path needn't be the product of the other two. These medians follow whichever modes still carry the heat, so more scattering can raise them.", "Branches are counted from the lowest at each wavevector.", "The phonons' mesh has 4,335 wavevectors, and a listed mode's share of the heat is that of all its equivalent wavevectors together. The modes nearest Γ also stand for the longer waves that the mesh misses, so their shares, and those of the lowest frequencies, depend on the mesh. The four-phonon rates are sampled at random, so the lifetime and share of a mode that is scattered mostly that way can be far off.", "Tunnelling between branches is in the conductivity, and is left out of the shares of the heat and of the medians.", "Hydrogen's zero-point motion is large, and its effect on the force constants is left out. In our test, r²SCAN gave LiH 1.5 times its measured conductivity, and NaH 3 times a pressed pellet's.", "Wavevectors q are in the reciprocal axes of the conventional cell."], "caution": "Some of these results are doubtful; see the notes after them.", "structure": {"cell": {"a": 4.126, "c": 4.732}, "sites": [["Ca", "1a", 0, 0, 0], ["Al", "1b", "1/3", "2/3", 0.4578], ["Si", "1c", "2/3", "1/3", 0.5671], ["H", "1b", "1/3", "2/3", 0.0916]], "relaxed_in": "r²SCAN", "starting_structure": "a calculated one from the Materials Project"}, "values": {"conductivity_W_per_m_K": 3.5, "conductivity_by_axis_W_per_m_K": {"a": 4.0, "b": 4.0, "c": 2.6}, "isotopically_pure_conductivity_W_per_m_K": 3.6, "conductivity_in_100_nm_grains_W_per_m_K": 3.1, "conductivity_by_axis_within_one_100_nm_grain_W_per_m_K": {"a": 3.5, "b": 3.5, "c": 2.3}, "frequency_below_which_heat_is_carried_in_100_nm_grains_cm-1": {"50%": 110, "90%": 298}, "percent_of_heat_by_the_lowest_three_branches_in_100_nm_grains": 73, "lattice_thermal_diffusivity_mm2_per_s": 1.7, "isochoric_heat_capacity_MJ_per_m3_K": 2.11, "heat_carriers": {"median_free_path_nm": null, "median_speed_km_per_s": 3.3, "median_lifetime_ps": null, "percent_of_heat_capacity_that_carries_half_the_heat": null}, "frequency_below_which_heat_is_carried_cm-1": {"50%": 105, "90%": 225}, "percent_of_heat_by_frequency_cm-1": {"0 to 50": 16, "50 to 100": 31, "100 to 150": 31, "150 to 200": 10, "200 to 250": 4, "250 to 300": 1, "300 to 350": 3, "350 to 400": 2, "over 400": 4}, "percent_of_heat_by_branch": {"1": 24, "2": 27, "3": 26, "4": 3, "5": 6, "6": 4, "7 to 12": 10}, "modes_that_carry_the_most_heat": [{"branch": 3, "at": "q = (1/17, 0, 0)", "equivalent_wavevectors": 6, "frequency_cm-1": 45, "speed_km_per_s": 8.1, "lifetime_ps": null, "percent_of_heat": null}, {"branch": 3, "at": "q = (1/17, 0, 1/15)", "equivalent_wavevectors": 6, "frequency_cm-1": 48, "speed_km_per_s": 6.9, "lifetime_ps": null, "percent_of_heat": null}, {"branch": 3, "at": "q = (1/17, 1/17, 1/15)", "equivalent_wavevectors": 12, "frequency_cm-1": 80, "speed_km_per_s": 7.3, "lifetime_ps": null, "percent_of_heat": null}, {"branch": 1, "at": "q = (0, 1/17, 1/15)", "equivalent_wavevectors": 6, "frequency_cm-1": 26, "speed_km_per_s": 3.6, "lifetime_ps": null, "percent_of_heat": null}, {"branch": 2, "at": "q = (1/17, 0, 0)", "equivalent_wavevectors": 6, "frequency_cm-1": 25, "speed_km_per_s": 4.7, "lifetime_ps": null, "percent_of_heat": null}, {"branch": 2, "at": "q = (0, 1/17, 1/15)", "equivalent_wavevectors": 6, "frequency_cm-1": 27, "speed_km_per_s": 3.6, "lifetime_ps": null, "percent_of_heat": null}, {"branch": 3, "at": "q = (0, 0, 1/15)", "equivalent_wavevectors": 2, "frequency_cm-1": 26, "speed_km_per_s": 5.5, "lifetime_ps": null, "percent_of_heat": null}, {"branch": 3, "at": "q = (1/17, 1/17, 0)", "equivalent_wavevectors": 6, "frequency_cm-1": 75, "speed_km_per_s": 7.3, "lifetime_ps": null, "percent_of_heat": null}], "heat_capacity_weighted_anharmonic_linewidth_percent_of_frequency": 4.4, "that_linewidth_without_four_phonon_scattering_percent": 1.5, "cubic_forces_at_classical_thermal_displacements_percent_of_harmonic": 27, "four_phonon_percent_of_heat_carrying_phonons_scattering": 28, "tunnelling_percent_of_conductivity": 5}, "ground_state": {"method": "r²SCAN", "program": "dft", "energy_above_hull_meV_per_atom": 5, "magnetic_order": "none"}, "notes_on_the_results": {"notes": ["The isotopes' scattering is by Tamura's formula, with each atom's density of modes from our own sum over 83,333 wavevectors, in place of phono3py's widths.", "The four-phonon rates are our own sum of the golden rule. Beside the quartic constants, their amplitude has the cubic ones in second order, which cancel much of the quartic term where stiff bonds swing. Here four-phonon scattering still gives much of the mean linewidth. Small errors in the fitted constants can spoil that cancellation, so the linewidth may be too high, and the conductivity too low.", "Resonances, which the three-phonon rates already count, are subtracted from the four-phonon ones, and a rate that then falls below zero is set to zero.", "In a piezoelectric crystal single modes' lifetimes are sensitive to the dynamical quadrupoles, which are left out. So the listed modes have no lifetimes or shares of the heat, and only the speed is given for the carriers.", "The conductivity would be 61% higher without four-phonon scattering, and 1% lower in the relaxation-time approximation. The rise without four-phonon scattering is more than those collisions' share suggests, partly since it rests on modes with little other scattering, which are sampled coarsely.", "Our own correction for the longest sound waves, which phono3py's mesh samples poorly, gives 5% of the conductivity.", "The grains' walls are taken to scatter every phonon. The conductivity in grains includes 0.19 W/(m K) of tunnelling, which was calculated again with the walls' scattering added to the modes' widths. The values by axis within one grain include tunnelling.", "Tunnelling isn't calculated again for the mean values without four-phonon scattering and with one isotope of each element, but is held at 0.19 W/(m K).", "By the fitted force constants, the lowest optical mode at Γ is 171 cm⁻¹, moving the atoms mostly perpendicular to c, with 58% of its kinetic energy on Ca, 23% on Si and 19% on Al; and the lowest mode of the waves that double the cell, at L, is 110 cm⁻¹, moving the atoms mostly along c, with 50% of its kinetic energy on Ca, 34% on Si and 16% on Al. A mode can be low because its atoms are heavy, so these shares needn't show which atom is held most loosely.", "At 600 K its phonons are strongly damped. Heat then also shifts their frequencies, which is left out, and can change the value by a third or more.", "A separate calculation of its harmonic spectrum, by frozen waves, found no imaginary mode at its own wavevectors.", "The remaining notes are on the crystal's structure and ground state.", "At its size, the gap in r²SCAN is typically 20 to 40% too narrow, by our tests, and can be under half the real one."]}, "run_times": {"this_property": ["Drawing of randomly displaced supercells: 1 s on 4 vCPUs (Intel Xeon).", "r²SCAN single point, 147 runs: from 4 s (16 atoms, 3×3×3 k-mesh) to 45 s (32 atoms, 36 k-points) on 4 vCPUs, summing to 24 min.", "r²SCAN single point (32 atoms, 18 k-points): 3 s on one H100 GPU.", "r²SCAN single point, 6 runs: from 4 s (32 atoms, 18 k-points) to 6 s (28 atoms, 16 k-points) on 16 vCPUs, summing to 29 s.", "r²SCAN DFPT permittivity and Born charges with their ground state (4 atoms, 448 k-points, 1,584-point k-mesh for the density and further k-points of its own for the field's response): 35 s on 4 vCPUs (Intel Xeon 6975P-C).", "phono3py and our own script, phonon Boltzmann transport with three-phonon scattering and randomly sampled four-phonon processes, after a fit of force constants to given forces (4 atoms, 4,335 three-phonon q-points): 10 min on 16 vCPUs (AMD EPYC).", "Together these used 4.5 vCPU-hours and 3 s of an H100."]}}